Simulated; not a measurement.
{"formula": "RbCa(CO3)F", "space_group": "P-62m", "property": "effective masses", "method": {"name": "r²SCAN without spin–orbit coupling or phonons, as the bare bands' conductivity masses, averaged over each edge's carriers at 300 K", "program": "The DFT code and BoltzTraP2 26.3.1", "known_error": "We have no test on bands as narrow as its holes', whose masses depend strongly on the functional, and whose real carriers often hop as small polarons, while in our tests the electrons' masses of 12 semiconductors were 8% off HSE06's."}, "notes": ["A carrier's mass is the harmonic mean over directions.", "The distance to the next band is the least at one k-point, among the states within 0.1 eV of the edge.", "Values are capped at 50 mₑ. A heavier mass is only rough, and the interpolation's noise can make it far too light.", "The remaining notes are on the crystal's structure and ground state.", "The gap in r²SCAN is typically 20 to 30% too narrow, by our tests."], "structure": {"cell": {"a": 9.163, "c": 4.433}, "sites": [["Rb", "3f", 0.2812, 0, 0], ["Ca", "3g", 0.6125, 0, 0.5], ["C", "1b", 0, 0, 0.5], ["C", "2d", "1/3", "2/3", 0.5], ["O", "3g", 0.8599, 0, 0.5], ["O", "6k", 0.2054, 0.516, 0.5], ["F", "3f", 0.6157, 0, 0]], "relaxed_in": "r²SCAN", "starting_structure": "a measured one from the Crystallography Open Database"}, "values": {"electron_mass_mₑ": 0.61, "electron_masses_by_direction_mₑ": {"in the ab plane": 0.62, "along c": 0.58}, "electron_density_of_states_mass_mₑ": 0.6, "effective_density_of_conduction_states_at_300_K_per_cm3": 1.2e+19, "conduction_bottom_at": "Γ", "distance_to_the_next_conduction_band_eV": 0.83, "hole_mass_mₑ": 6.5, "hole_masses_by_direction_mₑ": {"in the ab plane": 4.4, "along c": "over 50"}, "hole_density_of_states_mass_mₑ": 7.3, "effective_density_of_valence_states_at_300_K_per_cm3": 5e+20, "valence_top_at": "Γ", "distance_to_the_next_valence_band_eV": 0.74}, "ground_state": {"method": "r²SCAN", "program": "dft", "energy_above_hull_meV_per_atom": 0, "magnetic_order": "none"}, "notes_on_the_results": {"notes": ["Holes, whose edge lies at Γ: 4.44 mₑ in the ab plane and 83 along c, with a harmonic mean of 6.49. Their density-of-states mass, with all bands and valleys, is 7.33 mₑ. At the edge's own wavevector, the next band lies 0.93 eV lower. Among the states within 0.1 eV of the edge, that vertical distance falls to about 0.74 eV."]}, "run_times": {"this_property": ["r²SCAN single point with band energies, 4 runs (21 atoms, 45 k-points): from 14 s (bands at 30 k-points) to 40 s (bands at 320 k-points) on 16 vCPUs (AMD EPYC), summing to 93 s.", "r²SCAN single point with band energies (21 atoms, 45 k-points, bands at 28 k-points): 28 s on 4 vCPUs (AMD EPYC).", "BoltzTraP2, band interpolation and Boltzmann transport (21 atoms, 2 bands, 93 irreducible k-points): 3 s on 4 vCPUs (AMD EPYC).", "Together these used 27 vCPU-minutes."]}}